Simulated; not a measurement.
{"formula": "Sc2ZnIn", "space_group": "P4/mmm", "property": "relaxed structure and formation energy", "method": {"name": "r²SCAN", "program": "dft", "known_error": "On alloys and other crystals with few anions or none in our tests, it missed measured formation enthalpies by 0.05 eV per atom and volumes by 1.5% on average. Its competing phases and elements may have used any of our builds. Put on one zero, their energies agreed within 0.13 meV per atom in nine of ten, but about one magnetic run in fifty ended in another state."}, "notes": ["A learned potential took the relaxation's first steps, and DFT finished it. No distortion of lower symmetry was looked for, except any that an order of spins or orbitals brings, so the crystal may be unstable against one.", "The hull is built from a list of measured and predicted phases of these elements, in the same method. Most of those were relaxed by a learned potential and then loosely by DFT, which in a few left the potential's cell as it was.", "In our tests the cohesive energies of 22 transition metals missed by 0.4 eV per atom on average, and a compound carries its elements' errors in proportion.", "The states at the Fermi level are averaged over about 0.1 eV.", "The formation energy is relative to hcp Sc (ferromagnetic in r²SCAN, unlike the real metal; the moments lower that metal by about 40 meV per Sc atom), hcp Zn and tetragonal In."], "structure": {"cell": {"a": 4.85, "c": 3.489}, "sites": [["Sc", "2e", 0, 0.5, 0.5], ["Zn", "1a", 0, 0, 0], ["In", "1c", 0.5, 0.5, 0]], "relaxed_in": "r²SCAN", "before_relaxation": {"source": "a calculated one from the Alexandria database", "space_group": "P4/mmm", "cell": {"a": 4.889, "c": 3.481}, "sites": [["Sc", "2e", 0, 0.5, 0.5], ["Zn", "1a", 0, 0, 0], ["In", "1c", 0.5, 0.5, 0]]}}, "values": {"formation_energy_eV_per_atom": -0.447, "energy_above_hull_meV_per_atom": 35, "cohesive_energy_eV_per_atom": 3.43, "band_gap_eV": 0.0, "states_at_fermi_level_per_eV_per_atom": 0.78, "unenhanced_sommerfeld_coefficient_mJ_per_K2_per_mol_of_atoms": 1.83, "density_g_per_cm3": 5.47, "volume_Å3_per_atom": 20.52, "magnetic_order": "none", "dimensions_of_bonding": 3, "is_polar": false, "nearest_neighbours_Å": {"Sc–In": 2.99, "Sc–Zn": 2.99}, "neighbours": {"Sc": "4 Zn at 2.99 Å, 4 In at 2.99 Å and 6 Sc (4 at 3.43 and 2 at 3.49 Å)", "Zn": "8 Sc at 2.99 Å and 4 In at 3.43 Å", "In": "8 Sc at 2.99 Å, 4 Zn at 3.43 Å and 2 In at 3.49 Å"}, "shortest_distances_of_other_pairs_Å": {"Zn–Zn": 3.49}, "lowest_mixture_of_other_formulas": [{"formula": "Sc3Zn2In", "space_group": "P4/mmm", "share_of_atoms": 0.75, "formation_energy_eV_per_atom": -0.457, "structure_is_from": "Alexandria"}, {"formula": "ScIn", "space_group": "P4/mmm", "share_of_atoms": 0.25, "formation_energy_eV_per_atom": -0.556, "structure_is_from": "the Materials Project"}], "energy_above_that_mixture_meV_per_atom": 35}, "notes_on_the_results": {"notes": ["Another structure of this formula, one from Alexandria in space group P4/mmm too but with its atoms arranged differently, lies 32 meV per atom below the crystal. That structure has a formation energy of −0.478 eV per atom and 20.4 Å³ per atom, and is listed with 4 atoms in its primitive cell. On its own mesh of k-points, that structure's gap is zero in r²SCAN.", "No state is clearly lower than this one, of those found from seven collinear starts."]}, "run_times": {"relaxation_and_ground_state": ["The learned potential PET-MAD, first guess at the structure, which DFT may not use (4 atoms): 13 s on 4 vCPUs (AMD EPYC).", "r²SCAN single point, 16 runs: from 7 s (4 atoms, 384 k-points, light settings) to 24 s (8 atoms, 192 k-points, spin-polarised, light settings) on 4 vCPUs (Intel Xeon), summing to 4.1 min.", "r²SCAN relaxation (4 atoms, 448 k-points, 4 steps): 12 s on 4 vCPUs (Intel Xeon).", "r²SCAN relaxation, 2 runs (4 atoms, 2,560 k-points): 10 s (4 steps) and 24 s (spin-polarised, 5 steps) on 16 vCPUs (AMD EPYC).", "r²SCAN single point with band energies (4 atoms, 512 k-points, bands at 237 k-points): 15 s on 4 vCPUs (Intel Xeon).", "Together these used 28 vCPU-minutes."]}}